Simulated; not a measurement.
{"formula": "C17H12F12N12", "space_group": "I-4", "property": "spin–orbit splittings at the band edges", "method": {"name": "r²SCAN with spin–orbit coupling", "program": "dft", "known_error": "In our tests on 11 semiconductors with no atom heavier than tellurium, r²SCAN's split-off energies were typically 5% under the measured ones (in Carrier and Wei, arXiv:cond-mat/0403409), while its gaps are usually too narrow, and its spin splittings have had only one test against measurement (Sakano et al., arXiv:1205.3005)."}, "notes": ["The bands, and so the gap, were made self-consistent with spin–orbit coupling, with no atom moved.", "Coordinates of k are in the reciprocal axes of the conventional cell.", "The remaining notes are on the crystal's structure and ground state.", "In a crystal of molecules, the gap in r²SCAN+rVV10 was typically 35 to 45% narrower than by G₀W₀ in our tests."], "values": {"r²SCAN_gap_without_the_coupling_eV": 5.23, "r²SCAN_gap_with_the_coupling_eV": 5.23, "valence_top_at": "near k = (0.92, 0, 0.25)", "conduction_bottom_at": "zone-boundary point k = (0.5, 0.5, 0.5)", "valence_spin_splitting_meV": 0, "conduction_spin_splitting_meV": 0}, "structure": {"cell": {"a": 11.66, "c": 7.951}, "sites": [["C", "2a", 0, 0, 0], ["C", "8g", 0.0293, 0.3036, 0.4546], ["C", "8g", 0.0665, 0.9198, 0.8809], ["C", "8g", 0.0993, 0.7102, 0.9285], ["C", "8g", 0.154, 0.3223, 0.473], ["H", "8g", 0.0091, 0.8859, 0.7852], ["H", "8g", 0.032, 0.1342, 0.1821], ["H", "8g", 0.0341, 0.682, 0.8425], ["N", "8g", 0.1186, 0.8214, 0.9621], ["N", "8g", 0.1664, 0.2045, 0.9249], ["N", "8g", 0.2315, 0.2602, 0.3849], ["F", "8g", -0.007, 0.3199, 0.2954], ["F", "8g", -0.0021, 0.1957, 0.4963], ["F", "8g", 0.03, 0.6239, 0.5534]], "relaxed_in": "r²SCAN+rVV10", "starting_structure": "a measured one from the Crystallography Open Database"}, "ground_state": {"method": "r²SCAN+rVV10", "program": "dft", "energy_above_hull_meV_per_atom": 316, "magnetic_order": "none"}, "notes_on_the_results": {"notes": ["Without the coupling, neither edge is a threefold level that lies clear of the other bands, so no split-off energy is given.", "Spins at the valence edge: the band's two branches lie within 1 meV of each other. The edge is a valley away from the k-points at which time reversal makes them meet, so it has no linear coefficient.", "Spins at the conduction edge: the band's two branches lie within 1 meV of each other. The edge is a valley away from the k-points at which time reversal makes them meet, so it has no linear coefficient.", "The remaining notes are on the crystal's structure and ground state.", "Its volume ends 7% smaller than in the measured structure from which it began. The calculation leaves out thermal and zero-point expansion."]}, "run_times": {"this_property": ["r²SCAN single point (53 atoms, 3×3×3 k-mesh): 39 s on 4 vCPUs (Intel Xeon).", "r²SCAN single point (53 atoms, 96 k-points): 23 s on 16 vCPUs (Intel Xeon).", "r²SCAN single point with band energies, 2 runs (53 atoms, 3×3×3 k-mesh): 15 s (bands at 28 k-points) and 25 s (bands at 33 k-points) on 16 vCPUs.", "r²SCAN+SOC single point with band energies (53 atoms, 3×3×3 k-mesh, with a search for the band edges over many further k-points): 2.9 min on 16 vCPUs (Intel Xeon).", "Together these used 66 vCPU-minutes."]}}